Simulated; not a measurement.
{"formula": "Ta3WSeS7", "space_group": "R3m", "property": "plasma frequency and Fermi velocity", "method": {"name": "r²SCAN+rVV10", "program": "The DFT code and BoltzTraP2 26.3.1", "known_error": "In our tests on 28 metals, its plasma frequencies missed the measured ones by 13% in the median and were mostly too high, most of all in the magnets Fe and FeSn, at 1.7 and 2.6 times the measured."}, "notes": ["BoltzTraP2 interpolated the bands from 256 irreducible k-points. The sums over the Fermi surface are at 300 K, without spin–orbit coupling. The plasma frequency is Drude's, unscreened. All electrons are taken to have one mean free path λ, which isn't calculated. Correlations that make electrons heavier are left out.", "These are the figures of the magnetic order that is given, and can change much with that order."], "caution": "The crystal's structure or ground state is in some doubt; see the notes after the results.", "values": {"plasma_frequency_eV": 2.14, "rms_fermi_velocity_1e5_m_per_s": 2.68, "resistivity_times_mean_free_path_1e-16_ohm_m2": 31.7, "lowest_plasma_frequency_eV": 0.51, "highest_plasma_frequency_eV": 2.6, "resistivity_times_mean_free_path_along_best_axis_1e-16_ohm_m2": 21.6, "resistivity_times_mean_free_path_along_worst_axis_1e-16_ohm_m2": 498, "spin_polarisation_of_current_percent": 12}, "structure": {"cell": {"a": 3.305, "c": 74.24}, "sites": [["Ta", "3a", 0, 0, 0], ["Ta", "3a", 0, 0, 0.2503], ["Ta", "3a", 0, 0, 0.5007], ["W", "3a", 0, 0, 0.7483], ["Se", "3a", 0, 0, 0.4376], ["S", "3a", 0, 0, 0.1463], ["S", "3a", 0, 0, 0.1884], ["S", "3a", 0, 0, 0.3948], ["S", "3a", 0, 0, 0.6456], ["S", "3a", 0, 0, 0.6877], ["S", "3a", 0, 0, 0.8959], ["S", "3a", 0, 0, 0.938]], "relaxed_in": "r²SCAN+rVV10", "starting_structure": "a calculated one, made by putting other elements into a structure from the Materials Project or the Crystallography Open Database and relaxing it with the learned potential PET-OMat"}, "ground_state": {"method": "r²SCAN+rVV10", "program": "dft", "energy_above_hull_meV_per_atom": 13, "magnetic_order": "ferromagnetic", "kind_of_order_is_decided_in_this_method": false}, "notes_on_the_results": {"notes": ["The plasma frequency is 2.60 eV in the ab plane and 0.51 along c, with a root mean square of 2.14.", "The resistivity times λ is 21.6 × 10⁻¹⁶ Ω m² in the ab plane and 498 along c, with a harmonic mean of 31.7.", "The mean plasma frequency is 1.60 eV for the majority spin and 1.42 eV for the minority spin, which add in squares. In these sums the two spins have 0.12 and 0.36 states per eV and atom, with root-mean-square velocities of 4.04 and 2.04 × 10⁵ m/s. With one relaxation time, the current's spin polarisation is 12%, in favour of the majority spin.", "The remaining notes are on the crystal's structure and ground state.", "The crystal's relaxation moved far from the starting structure.", "The magnetic order is undecided, since the lowest states are too close to rank with confidence. DFT often gives a metal weak moments that the real one lacks, so this one's may not be real."]}, "run_times": {"this_property": ["r²SCAN+rVV10 single point with band energies, 5 runs (12 atoms, 512 k-points, spin-polarised): from 29 s (bands at 44 k-points) to 82 s (bands at 320 k-points) on 16 vCPUs (AMD EPYC), summing to 4.7 min.", "BoltzTraP2, band interpolation and Boltzmann transport, 3 runs (12 atoms, 8 bands): from 4 s (44 irreducible k-points) to 5 s (256 irreducible k-points) on 4 vCPUs (Intel Xeon), summing to 13 s.", "Together these used 76 vCPU-minutes."]}}